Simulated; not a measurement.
{"formula": "Hf4CuP", "space_group": "P4/mcc", "property": "orbital make-up of the electronic states", "method": {"name": "r²SCAN, with Löwdin's projections of the states", "program": "our DFT code", "known_error": "In our tests on 61 crystals, our DFT code and VASP agreed within 0.05 eV on a centre and 1 point on a share nine times in ten, but another choice of orbitals often changes a share by 10 to 60% of itself, and typically moves a centre by 0.1 eV, or by 0.3 for an early metal's d and 0.7 for a metal's p."}, "notes": ["Our DFT code projects the states on free atoms' orbitals, made orthogonal by Löwdin's method, and our own script averages over energy, so counts and shares are approximate.", "A shell's centre is the mean energy of the middle 80% of its filled states, over all its element's atoms, and its marks are the means around their 10% and 90% points. Its count includes its share of the bonds, so a formally empty shell has one too.", "Energies are from the Fermi level, and states are counted down to −12 eV, or −17 for Hf 5d and P 3p. A shell may have gaps between its marks, so its centre is a mean and needn't be a level. Weight in a distant band can pull a mark far out, and the centre too.", "Densities of states are of both spins, and are converged to about 5%, except beside narrow peaks and in dips. Those at the Fermi level are averaged over about 0.1 eV, so beside a steep edge they take in its tail.", "The rest of the states lies in shells that aren't named, such as most elements' outer s, or in no orbital, as between the atoms. Most metals' empty p shells aren't projected on, so their neighbours' counts and shares take in part of that weight.", "These states are calculated without spin–orbit coupling, which would split Hf 5d."], "structure": {"cell": {"a": 6.44, "c": 5.225}, "sites": [["Hf", "8m", 0.159, 0.345, 0], ["Cu", "2a", 0, 0, 0.25], ["P", "2c", 0.5, 0.5, 0.25]], "relaxed_in": "r²SCAN", "starting_structure": "a calculated one from the Materials Project"}, "values": {"filled_shells": {"Hf 5d": {"electrons_per_atom": 3.1, "centre_eV": -1.82, "lower_mark_eV": -5.1, "upper_mark_eV": -0.3}, "Cu 3d": {"electrons_per_atom": 9.6, "centre_eV": -3.67, "lower_mark_eV": -4.2, "upper_mark_eV": -2.7}, "P 3p": {"electrons_per_atom": 3.6, "centre_eV": -4.65, "lower_mark_eV": -7.5, "upper_mark_eV": -1.9}}, "states_at_the_fermi_level_per_eV_per_atom": 0.79, "mean_states_per_eV_per_atom_in_ranges_from_the_fermi_level": {"−1.5 to 0 eV": 0.95, "−0.3 to 0 eV": 0.97, "0 to 0.3 eV": 0.66, "0 to 1.5 eV": 0.61}, "shares_at_the_fermi_level_percent": {"Hf 5d": 79, "Cu 3d": 3, "P 3p": 3, "the rest": 15}, "states_at_the_fermi_level_per_eV_per_atom_of_its_element": {"Hf 5d": 0.94, "Cu 3d": 0.15, "P 3p": 0.12}}, "ground_state": {"method": "r²SCAN", "program": "our DFT code", "energy_above_hull_meV_per_atom": 60, "magnetic_order": "none"}, "notes_on_the_results": {"notes": ["Within 1.5 eV of the Fermi level the density of states, per eV and atom and averaged over about 0.1 eV, is highest (1.31) at −1.15 eV. It stays above half of that from −1.48 to +0.18 eV. Within 1.5 eV of the Fermi level it is lowest (0.47) at +1.30 eV."]}, "run_times": {"this_property": ["Our DFT code, r²SCAN single point with density of states (12 atoms, 252 k-points, 1,300-point k-mesh for the density of states): 26 s on 16 vCPUs (AMD EPYC)."]}}